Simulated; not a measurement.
{"formula": "BN", "space_group": "F-43m", "property": "a dopant's or impurity's charge states, levels and formation energy", "of": {"defect": "Cd on B's site"}, "series": ["Guests on B's site in BN (F-43m)", "Cd on B's site in different crystals"], "results": {"r²SCAN": {"method": {"name": "r²SCAN supercell at one k-point, searched from several starting structures in PBEsol, corrected for its size, and set against HSE06's band edges, with the energies of the states that are stable or nearly so from a larger supercell of 280 atoms", "program": "VASP 6.6.1 for the supercells and the alignment of the band edges, and our DFT code for the host's permittivities, gap in HSE06 and competing phases, with our own scripts for the search, the relaxations and the size correction", "known_error": "As it's run here, 23 levels of single acceptors were 0.20 eV from measured ones on average, or 48% of their mean depth, and mostly too deep. It gave no value for 1 more, which may be the harder ones. The tests of the method as it's run here weren't blind: the calculation, and our rules for which values count, were refined after results on those cases had been seen, though nothing was fitted to them. With earlier builds and no larger supercell, a blind test missed our pass mark on 15 acceptors, whose depths were 0.20 eV from measured ones on average (75% of the mean depth), and mostly too large. Formation energies were checked only for 8 interstitial 3d metals in Si, and were 0.43 eV (16%) from measured ones on average, and mostly too low.", "formation_energies": "They are VASP's, all lowered by 0.42 eV, which is our DFT code's difference from it on single points at a charge of −1, each with its own elements. That is because VASP's PAW files here are lighter. The codes' difference can change with the guest's valence and bonds, so at another charge most of that shift may not apply."}, "values": {"host_band_gap_in_HSE06_eV": 5.79, "stable_charges": null, "transition_levels": [{"charges": "0/-1", "above_valence_band_eV": null, "below_conduction_band_eV": null}], "formation_energy_with_fermi_level_at_valence_band_top_eV": {"0": null, "-1": 12.62}, "formation_energy_with_fermi_level_in_mid_gap_eV": 9.73, "growth_for_these_energies": {"favours_the_defect": "most", "chemical_potentials_from_elements_at_0_K_eV": {"Cd": 0.0, "B": -1.6}, "in_equilibrium_with": ["elemental Cd", "N₂ gas at 1000 K and 1 bar"]}}, "bader_charges": {"method": "Bader's partition of r²SCAN's density in our DFT code, on VASP's structures and spins, in units of e. They are usually much smaller than formal charges.", "by_the_cell's_charge": {"+2": {"guest": 1.23, "atom_that_it_replaces": 2.26, "nearest_neighbours": [{"element": "N", "count": 4, "mean_charge": -1.85, "in_the_perfect_crystal": -2.26}]}, "+1": {"guest": 1.19, "atom_that_it_replaces": 2.26, "nearest_neighbours": [{"element": "N", "count": 4, "mean_charge": -1.97, "in_the_perfect_crystal": -2.26}]}, "−1": {"guest": 1.07, "atom_that_it_replaces": 2.26, "nearest_neighbours": [{"element": "N", "count": 4, "mean_charge": -2.2, "in_the_perfect_crystal": -2.26}]}}}, "second_code": {"method": "Our DFT code repeated the stable states in r²SCAN as single points on VASP's structures and spins, with its own PAW files and its own energies of the elements. It then searched each for a lower electronic state, with the spin free and the atoms held. The structures, the band edges, any change in a larger supercell and any hydrogen-like estimate are taken from the first calculation, so those aren't checked.", "formation_energy_from_the_elements_in_mid_gap": {"dft_eV": 11.32, "difference_as_percent": -3.6}, "search_by_charge": {"+2": "It found no state more than 0.05 eV lower.", "+1": "It found no state more than 0.05 eV lower.", "−1": "It found no state more than 0.05 eV lower."}}}, "HSE06": {"method": {"name": "HSE06 supercell at one k-point, with the atoms relaxed from where r²SCAN left them after a search in PBEsol, and corrected for its size, with r²SCAN's changes of energy in a larger supercell of 280 atoms", "program": "Our DFT code, after the semilocal runs in VASP 6.6.1, with our own scripts for the search, the relaxations and the size correction", "known_error": "As it's run here, 22 levels of single acceptors were 0.12 eV from measured ones on average, or 29% of their mean depth. It gave no value for 2 more, which may be the harder ones. The tests of the method as it's run here weren't blind: the calculation, and our rules for which values count, were refined after results on those cases had been seen, though nothing was fitted to them."}, "values": {"host_band_gap_eV": 5.79, "stable_charges": null, "transition_levels": [{"charges": "+1/-1", "above_valence_band_eV": null, "below_conduction_band_eV": null}]}}, "DD-RSH-CAM": {"method": {"name": "DD-RSH-CAM supercell at one k-point, with the atoms relaxed from where r²SCAN left them after a search in PBEsol, and corrected for its size, with r²SCAN's changes of energy in a larger supercell of 280 atoms", "program": "Our DFT code, after the semilocal runs in VASP 6.6.1, with our own scripts for the search, the relaxations and the size correction", "known_error": "As it's run here, 20 levels of single acceptors were 0.53 eV from measured ones on average, or 122% of their mean depth, and mostly too deep. We count that as a miss. It gave no value for 4 more, which may be the harder ones. The tests of the method as it's run here weren't blind: the calculation, and our rules for which values count, were refined after results on those cases had been seen, though nothing was fitted to them."}, "values": {"host_band_gap_eV": 6.54, "stable_charges": null, "transition_levels": [{"charges": "+2/+1", "above_valence_band_eV": null, "below_conduction_band_eV": null}, {"charges": "+1/-1", "above_valence_band_eV": null, "below_conduction_band_eV": null}]}}}, "formation_energy_from_the_elements_in_mid_gap": {"about": "The guest comes from its element at 0 K, and any atom that it replaces returns to its own, so no compound limits their chemical potentials. The Fermi level is in the middle of HSE06's gap, and each method has its own lowest charge there. The elements have r²SCAN's structures and magnetic orders in each method, but for weak moments and moves worth under 0.05 eV, and any change that r²SCAN found in a larger supercell is added in each. Unless it's noted otherwise, the r²SCAN and rev-vdW-DF2 values are VASP's, shifted by our DFT code's difference from it on single points in r²SCAN. The HSE06 value comes from the same code and supercells as its levels, with no dispersion forces. The rev-vdW-DF2 value comes from single points in VASP on r²SCAN's structures and spins, at each charge within 0.5 eV of the lowest in r²SCAN. HSE06's and rev-vdW-DF2's formation energies haven't been checked against measurements. The shift of VASP's values is 0.42 eV downwards.", "r²SCAN": {"program": "VASP, shifted towards our DFT code", "charge": -1, "energy_eV": 11.32}, "HSE06": {"program": "our DFT code", "charge": -1, "energy_eV": 11.22, "by_charge_with_fermi_level_at_valence_band_top_eV": {"−1": 14.12}}, "rev-vdW-DF2": {"program": "VASP, shifted towards our DFT code", "charge": -1, "energy_eV": 11.12}, "agreement": {"on_the_sign": "they agree", "spread_eV": 0.2, "spread_as_percent_of_the_mean_size": 2}}, "explaining_quantities": {"about": "These are for the first supercell, and the charges that came out stable, except those whose energy is only an estimate. Each functional relaxes from the last one's structure, and stops once it's predicted to gain under 8 meV more (16 in r²SCAN, after its first step), so distances may be a few hundredths of an Å off its own minimum, or still the last one's. One k-point can split bonds that should be equal, by as much as 6% for a soft centre in a narrow gap, and so a splitting of that size doesn't show a real distortion. A guest's move off its site may be false too. Orbitals are Kohn–Sham ones at the supercell's one k-point, which misses the band edges, and count from that functional's own valence-band top with no correction for the cell's charge, so they aren't transition levels. The nearest atoms needn't all be bonded.", "host_band_edges_on_r²SCAN's_structure_with_the_mean_potentials_aligned": {"r²SCAN": {"valence_band_top_eV": 0.0, "conduction_band_bottom_eV": 4.98}, "HSE06": {"valence_band_top_eV": -0.7, "conduction_band_bottom_eV": 5.09}}, "host_static_permittivity_in_r²SCAN_principal_values": [6.9, 6.9, 6.9], "r²SCAN": {"moments_and_shares": "within VASP's atomic spheres", "nearest_atoms_of_the_replaced_atom_Å": {"N": [1.56, 1.56, 1.56, 1.56]}, "by_charge": {"+2": {"is_settled": false, "nearest_atoms_Å": {"N": [1.94, 1.95, 1.96, 1.96]}, "guest_off_its_site_Å": 0.01, "largest_move_of_a_host_atom_Å": 0.39, "the_cell's_moment_μB": 3, "moment_on_the_guest_μB": 0.28, "highest_filled_orbital": {"eV": -0.21, "percent_on_the_guest": 3}, "lowest_empty_orbital": {"eV": 0.05, "percent_on_the_guest": 17}}, "+1": {"is_settled": false, "nearest_atoms_Å": {"N": [1.93, 1.93, 1.94, 1.95]}, "guest_off_its_site_Å": 0.01, "largest_move_of_a_host_atom_Å": 0.38, "the_cell's_moment_μB": 2, "moment_on_the_guest_μB": 0.2, "highest_filled_orbital": {"eV": 0.12, "percent_on_the_guest": 19}, "lowest_empty_orbital": {"eV": 0.57, "percent_on_the_guest": 16}}, "-1": {"is_settled": false, "no_atom_moved_in_this_functional": true, "nearest_atoms_Å": {"N": [1.93, 1.93, 1.93, 1.93]}, "guest_off_its_site_Å": 0.01, "largest_move_of_a_host_atom_Å": 0.37, "the_cell's_moment_μB": 0, "highest_filled_orbital": {"eV": 1.14, "percent_on_the_guest": 19}, "lowest_empty_orbital": {"eV": 5.85, "percent_on_the_guest": 2}}}}, "HSE06": {"moments_and_shares": "Hirshfeld's and Voronoi's, in our DFT code", "nearest_atoms_of_the_replaced_atom_Å": {"N": [1.56, 1.56, 1.56, 1.56]}, "by_charge": {"+1": {"is_settled": false, "nearest_atoms_Å": {"N": [1.92, 1.92, 1.94, 1.94]}, "guest_off_its_site_Å": 0.01, "largest_move_of_a_host_atom_Å": 0.37, "the_cell's_moment_μB": 2, "moment_on_the_guest_μB": 0.23, "highest_filled_orbital": {"eV": 0.16, "percent_on_the_guest": 12}, "lowest_empty_orbital": {"eV": 1.18, "percent_on_the_guest": 12}}, "-1": {"is_settled": false, "nearest_atoms_Å": {"N": [1.92, 1.93, 1.93, 1.93]}, "guest_off_its_site_Å": 0.01, "largest_move_of_a_host_atom_Å": 0.37, "the_cell's_moment_μB": 0, "highest_filled_orbital": {"eV": 1.04, "percent_on_the_guest": 12}, "lowest_empty_orbital": {"eV": 6.68, "percent_on_the_guest": 1}}}}, "DD-RSH-CAM": {"moments_and_shares": "Hirshfeld's and Voronoi's, in our DFT code", "nearest_atoms_of_the_replaced_atom_Å": {"N": [1.56, 1.56, 1.56, 1.56]}, "by_charge": {"+2": {"is_settled": false, "nearest_atoms_Å": {"N": [1.94, 1.94, 1.95, 1.95]}, "guest_off_its_site_Å": 0.0, "largest_move_of_a_host_atom_Å": 0.38, "the_cell's_moment_μB": 3, "moment_on_the_guest_μB": 0.3, "highest_filled_orbital": {"eV": -0.32, "percent_on_the_guest": 1}, "lowest_empty_orbital": {"eV": 1.75, "percent_on_the_guest": 12}}, "+1": {"is_settled": false, "nearest_atoms_Å": {"N": [1.92, 1.92, 1.95, 1.95]}, "guest_off_its_site_Å": 0.0, "largest_move_of_a_host_atom_Å": 0.38, "the_cell's_moment_μB": 2, "moment_on_the_guest_μB": 0.21, "highest_filled_orbital": {"eV": 0.21, "percent_on_the_guest": 11}, "lowest_empty_orbital": {"eV": 2.03, "percent_on_the_guest": 11}}, "-1": {"is_settled": false, "nearest_atoms_Å": {"N": [1.93, 1.93, 1.93, 1.93]}, "guest_off_its_site_Å": 0.01, "largest_move_of_a_host_atom_Å": 0.37, "the_cell's_moment_μB": 0, "highest_filled_orbital": {"eV": 0.99, "percent_on_the_guest": 11}, "lowest_empty_orbital": {"eV": 7.46, "percent_on_the_guest": 1}}}}}, "structure": {"host": {"relaxed_in": "r²SCAN", "relaxed_by": "our DFT code", "cell": {"a": 3.61}, "sites": [["B", "4a", 0, 0, 0], ["N", "4c", 0.25, 0.25, 0.25]], "starting_structure": "a measured one from the Crystallography Open Database"}, "defect_in_r²SCAN": {"supercell_vectors_Å": [[-7.219, 0.0, 7.219], [0.0, 7.219, 7.219], [-7.219, 7.219, 0.0]], "the_16_nearest_atoms_from_the_guest_by_charge_Å": {"+2, not settled": [["N", 1.12, 1.12, 1.11], ["N", -1.13, -1.13, 1.11], ["N", 1.12, -1.13, -1.14], ["N", -1.13, 1.12, -1.14], ["B", 0.01, 1.86, 1.85], ["B", 1.86, 0.01, 1.85], ["B", -0.01, -1.86, 1.85], ["B", -1.86, -0.01, 1.85], ["B", 1.86, 1.86, 0.0], ["B", -1.86, -1.86, 0.0], ["B", -1.86, 1.86, -0.02], ["B", 1.86, -1.86, -0.02], ["B", 1.86, 0.0, -1.87], ["B", 0.0, 1.86, -1.87], ["B", -1.86, 0.0, -1.87], ["B", 0.0, -1.86, -1.87]], "+1, not settled": [["N", 1.12, -1.12, -1.1], ["N", -1.12, 1.13, -1.1], ["N", -1.12, -1.12, 1.13], ["N", 1.12, 1.13, 1.13], ["B", 1.85, -0.03, -1.85], ["B", 0.03, -1.85, -1.85], ["B", -1.85, 0.03, -1.85], ["B", -1.85, -1.85, 0.01], ["B", -0.03, 1.86, -1.85], ["B", 1.85, 1.86, 0.01], ["B", -1.86, -0.01, 1.86], ["B", -0.01, -1.86, 1.86], ["B", 1.86, 0.01, 1.86], ["B", 0.01, 1.86, 1.86], ["B", 1.86, -1.86, -0.03], ["B", -1.86, 1.86, -0.03]], "-1, not settled": [["N", 1.12, -1.12, -1.11], ["N", -1.12, 1.12, -1.11], ["N", 1.11, 1.11, 1.12], ["N", -1.11, -1.11, 1.12], ["B", 0.04, -1.84, -1.84], ["B", 1.84, -0.04, -1.84], ["B", -0.04, 1.84, -1.84], ["B", -1.85, 0.04, -1.84], ["B", -1.84, 1.84, -0.03], ["B", 1.84, -1.84, -0.03], ["B", 1.84, 1.85, 0.05], ["B", -1.84, -1.85, 0.05], ["B", 0.04, 1.84, 1.85], ["B", -1.84, -0.04, 1.85], ["B", 1.84, 0.04, 1.85], ["B", -0.04, -1.84, 1.85]]}}}, "notes": {"on all the methods": ["Charges from +3 to −3 were calculated, in a supercell of 128 atoms whose images lie 10.2 Å apart. There, at one mean-value k-point, away from Γ, VASP relaxed 39 defect structures with PBEsol, and then, with r²SCAN, the best at each charge that the defect held. A relaxation stops, often at its first step in the second functional, once it is predicted to gain under 4 meV more in the first or 8 meV in the second (16 after its first step), and that gain is counted. One that runs out of steps may have up to 50 meV left. The size correction (after Kumagai and Oba) uses a static permittivity of 6.9. Of the structures in PBEsol, 16 began from random distortions, at charges of +2, +1, 0 and −1. Where PBEsol left other forms near the best there, the lowest few were relaxed in r²SCAN too. That stage found no clearly lower state that is counted.", "At a charge of −1 the larger supercell changed the energy by far more than is usual, so the two cells may have relaxed to different structures, and the energies and levels there are less sure.", "Only the nearest neighbours are listed, so longer bonds may be left out.", "Every value leaves out spin–orbit coupling, which in r²SCAN hardly changes the host's gap.", "The host was relaxed with its symmetry kept. On a coarser k-mesh that both codes took, VASP's gap with the supercell's PAW files differs from our DFT code's in HSE06 by −0.008 eV (−0.1%), and in DD-RSH-CAM by −0.005 eV (−0.1%).", "DD-RSH-CAM's share of exact exchange comes from the electronic permittivity in r²SCAN, and wasn't made self-consistent. Fitted to the screening in the random-phase approximation on r²SCAN's bands, its inverse range is 1.65 Å⁻¹.", "The search can still miss a lower structure. In 91 settled defects of a random sample, twelve further random starting structures at each charge that they held lowered the least energy at some Fermi level by over 0.1 eV in 11, in r²SCAN's first supercell. The median of those falls was 0.4 eV (17% of the gap), and the largest 1.9 eV. Counting unstable charges too, 27 of 424 states fell by over 0.1 eV. This record's values include no such further random structures.", "To scale any error here, 0.1 eV is 1.7% of this crystal's gap in HSE06. The tests and other runs of ours that the methods' notes cite mostly used earlier builds of the programs."], "on r²SCAN": ["Aligned by the mean electrostatic potential, HSE06's valence-band top lies 0.70 eV below r²SCAN's, and its conduction-band bottom 0.11 eV above r²SCAN's, whose gap is 4.98 eV with the supercell's settings. Unless it is said below, a deep level stays put while those edges move, so its depth changes by that edge's shift.", "With r²SCAN, VASP also relaxed the states that are stable or nearly so in a larger supercell, of 280 atoms whose images lie 13.0 Å apart, and corrected them likewise. That changed their energies by −0.39 eV at +2, −0.10 eV at +1 and −0.52 eV at −1. The results include those changes, while the structures are the first cell's. Any other charge takes the change of the nearest one that was repeated. Counting from the valence-band top, the first cell alone gave (+1/−1) unsettled at 1.52 eV. Not all of that is settled. A still larger cell might move (+2/+1) and the formation energy by up to as much again, either way.", "The level (0/−1) isn't settled: at a charge of 0, the search for a trapped hole found, as its lowest, one that has at most a quarter of its orbital on any one atom, and whose depth this method can't give. Such a carrier can still be a small polaron that one atom shares with its neighbours. By r²SCAN or r²SCAN+rVV10, with the self-interaction taken out, most that we examined had over two thirds of their orbital on seven atoms. Whatever that state's energy, the charges +1 and −1 cross 1.30 eV above the valence-band top and 4.49 eV below the conduction-band bottom, so the acceptor level is at least that deep.", "At a charge of −1, it has 4 N at 1.93 Å, where B had 4 N at 1.56 Å. At a charge of +1, with two unpaired electrons and 57% of the atoms' spin on four N and one Cd, it has 4 N at 1.94 Å, where B had 4 N at 1.56 Å. At a charge of +2, with three unpaired electrons and 57% of the atoms' spin on four N and one Cd, it has 4 N at 1.95 Å, where B had 4 N at 1.56 Å.", "These further numbers aren't settled. A state at a charge of 0 isn't counted, since a carrier might trap itself more deeply. If it is counted, then by r²SCAN's own states, at +3, +2, +1, 0 and −1, (+1/0) lies 0.86 eV above the valence-band top, and (0/−1) lies 1.75 eV above the valence-band top. At a charge of 0 the search for a trapped hole found one that is bound by 2.01 eV, but only 24% of it lies on its leading atom. The distortion that traps the hole costs 0.36 eV, so that its light would peak at 3.43 eV.", "Whether a charge more positive than 0 is stable isn't known, since that turns on an energy that this method can't give.", "These numbers aren't settled, and are only for information. The charges that came out stable are +2, +1 and −1. With the Fermi level at the valence-band top, the formation energy came out at 9.74 eV at a charge of +2, 10.02 eV at +1 and 12.37 eV or less at 0. A bound isn't a run's energy, but that of the next charge with a weakly bound carrier added. Counted from the valence-band top, the runs put the level (+2/+1) at 0.28 eV and the level (+1/−1) at 1.30 eV.", "N₂ is taken as no richer than at 1000 K and 1 bar, and all else is at 0 K.", "The supercell's shape and volume were held, and the strain around this Cd reaches its images, so the formation energies may be too high or too low.", "HSE06 often makes so wide a gap too narrow, by a few tenths of an eV or, in the widest, by over 2 eV, so levels may lie further from one edge or both than is given, and one just inside the true gap may be missed. The edges' error also passes into the formation energies of charged states, and of those with a shallow or localised carrier.", "The chemical potentials rest on energies at 0 K in r²SCAN, by our DFT code, of the elements, the host and any competing phases, each relaxed within its symmetry and searched for lower magnetic states in small cells. Those phases were picked from lists of known and predicted crystals by earlier calculations and learned potentials' estimates, so one may have been missed. Unmeasured cells that seem to be only the host with a little of the guest weren't counted."], "on HSE06": ["Our DFT code then relaxed the perfect cell and four of the defect's structures in HSE06, on the same lattice. The perfect cell's atoms hardly moved. The valence-band top is the perfect cell's highest level, moved by HSE06's step from its k-point to the true top, and the gap of 5.8 eV is HSE06's by our DFT code.", "At each structure's end our DFT code searched for a lower electronic state, with the net spin free. The atoms were held in that search, so it can miss a state that is lower only once they have moved. For the states that count it found none more than 0.03 eV lower.", "With r²SCAN, VASP also relaxed the states that are stable or nearly so in a larger supercell, of 280 atoms whose images lie 13.0 Å apart, and corrected them likewise. That changed their energies by −0.39 eV at +2, −0.10 eV at +1 and −0.52 eV at −1. HSE06 wasn't run in that cell, and its energies at those charges are given the same changes. A still larger cell might move a level by up to as much again, either way. Any other charge takes the change of the nearest one that was repeated.", "As the Fermi level rises through the gap, the defect's charge seems to go from +1 to −1. (+1/−1) isn't settled: at a charge of 0, the search for a trapped hole found, as its lowest, one that has at most a quarter of its orbital on any one atom, and whose depth this method can't give. Such a carrier can still be a small polaron that one atom shares with its neighbours. By r²SCAN or r²SCAN+rVV10, with the self-interaction taken out, most that we examined had over two thirds of their orbital on seven atoms. Whatever that state's energy, the charges +1 and −1 cross 0.91 eV above the valence-band top and 4.88 eV below the conduction-band bottom, so the acceptor level is at least that deep. The charge of +1 may not be stable at all, since the state at a charge of 0 may lie lower.", "Counting from the valence-band top, the study from r²SCAN's energies, in the same gap, has (+2/+1) at 0.28 eV; (+1/−1) unsettled at 1.30 eV. Not all of that study's levels are settled.", "At a charge of −1, it has 4 N at 1.93 Å, where B had 4 N at 1.56 Å. At a charge of +1, with two unpaired electrons and 48% of the atoms' spin on two N and one Cd, it has 4 N at 1.93 Å, where B had 4 N at 1.56 Å.", "The defect's own relaxation in HSE06 gained 0.02 eV at +2, 0.02 eV at +1 and 0.01 eV at −1.", "These further numbers aren't settled. A state at a charge of 0 isn't counted, since a carrier is held only weakly or loosely, and a distortion that wasn't calculated might trap it. If it is counted, then by HSE06's own states, at +2, +1, 0 and −1, (+1/0) lies 0.48 eV above the valence-band top, and (0/−1) lies 1.35 eV above the valence-band top.", "HSE06 often makes so wide a gap too narrow, by a few tenths of an eV or, in the widest, by over 2 eV, so levels may lie further from one edge or both than is given, and one just inside the true gap may be missed.", "The search can miss holes that are trapped on separate anions, and the hybrid was given a further start for them only where its notes say so, on one choice of atoms. So a state with several holes may lie lower than any here, by some tenths of an eV or more, which would move or add levels on the valence band's side."], "on DD-RSH-CAM": ["Our DFT code then relaxed the perfect cell and four of the defect's structures in DD-RSH-CAM, on the same lattice. The perfect cell's atoms hardly moved. The valence-band top is the perfect cell's highest level, moved by DD-RSH-CAM's step from its k-point to the true top, and the gap of 6.5 eV is DD-RSH-CAM's by our DFT code. DD-RSH-CAM's share of exact exchange falls from 100% at short range to 22% at long range, which is the inverse of the crystal's electronic permittivity, and is half way between at 0.3 Å.", "At each structure's end our DFT code searched for a lower electronic state, with the net spin free. The atoms were held in that search, so it can miss a state that is lower only once they have moved. For the states that count it found none more than 0.03 eV lower.", "With r²SCAN, VASP also relaxed the states that are stable or nearly so in a larger supercell, of 280 atoms whose images lie 13.0 Å apart, and corrected them likewise. That changed their energies by −0.39 eV at +2, −0.10 eV at +1 and −0.52 eV at −1. DD-RSH-CAM wasn't run in that cell, and its energies at those charges are given the same changes. A still larger cell might move a level by up to as much again, either way. Any other charge takes the change of the nearest one that was repeated.", "As the Fermi level rises through the gap, the defect's charge seems to go from +2 to +1, then −1. (+2/+1) isn't settled, and came out 0.48 eV above the valence-band top and 6.06 eV below the conduction-band bottom. (+1/−1) isn't settled: at a charge of 0, the search for a trapped hole found, as its lowest, one that has at most a quarter of its orbital on any one atom, and whose depth this method can't give. Such a carrier can still be a small polaron that one atom shares with its neighbours. By r²SCAN or r²SCAN+rVV10, with the self-interaction taken out, most that we examined had over two thirds of their orbital on seven atoms. Whatever that state's energy, the charges +1 and −1 cross 1.34 eV above the valence-band top and 5.21 eV below the conduction-band bottom, so the acceptor level is at least that deep. The charge of +1 may not be stable at all, since the state at a charge of 0 may lie lower.", "Counting from the valence-band top, the study from r²SCAN's energies, in HSE06's gap of 5.8 eV, has (+2/+1) at 0.28 eV; (+1/−1) unsettled at 1.30 eV. That puts (+2/+1) 5.51 eV below HSE06's conduction-band bottom. Not all of that study's levels are settled.", "At a charge of −1, it has 4 N at 1.93 Å, where B had 4 N at 1.56 Å. At a charge of +1, with two unpaired electrons and 52% of the atoms' spin on two N and one Cd, it has 4 N at 1.92 to 1.95 Å, where B had 4 N at 1.56 Å. At a charge of +2, with three unpaired electrons and 65% of the atoms' spin on four N and one Cd, it has 4 N at 1.94 Å, where B had 4 N at 1.56 Å.", "The defect's own relaxation in DD-RSH-CAM gained 0.03 eV at +2, 0.02 eV at +1 and 0.01 eV at −1.", "These further numbers aren't settled. A state at a charge of 0 isn't counted, since a carrier is held only weakly or loosely, and a distortion that wasn't calculated might trap it. If it is counted, then by DD-RSH-CAM's own states, at +2, +1, 0 and −1, (+1/0) lies 0.93 eV above the valence-band top, and (0/−1) lies 1.74 eV above the valence-band top.", "The search can miss holes that are trapped on separate anions, and the hybrid was given a further start for them only where its notes say so, on one choice of atoms. So a state with several holes may lie lower than any here, by some tenths of an eV or more, which would move or add levels on the valence band's side."]}, "run_times": ["HSE06 single point, with a search for lower states, in our DFT code (128 atoms): 215 s on 8 vCPUs (AMD EPYC).", "HSE06 relaxation, with a search for lower states, in our DFT code, 5 runs (128 atoms): 81 to 1,574 s each on 8 vCPUs (AMD EPYC, Intel Xeon).", "HSE06 band edges of the host in our DFT code (2 atoms): 5 s on 16 vCPUs (AMD EPYC).", "DD-RSH-CAM single point, with a search for lower states, in our DFT code (128 atoms): 271 s on 8 vCPUs (AMD EPYC).", "DD-RSH-CAM relaxation, with a search for lower states, in our DFT code, 5 runs (128 atoms): 178 to 4,192 s each on 8 vCPUs (AMD EPYC, Intel Xeon).", "DD-RSH-CAM band edges of the host in our DFT code (2 atoms): 8 s on 16 vCPUs (AMD EPYC).", "HSE06 single point of a reference in our DFT code, 2 runs (2 to 12 atoms): 19 to 33 s each on 8 vCPUs (AMD EPYC).", "r²SCAN single point, with a search for lower states, in our DFT code, 4 runs (128 atoms): 38 to 342 s each on 8 vCPUs (AMD EPYC, Intel Xeon).", "r²SCAN single point of a reference in our DFT code, 2 runs (2 to 12 atoms): 3 to 4 s each on 8 vCPUs (AMD EPYC)."]}